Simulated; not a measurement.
{"formula": "Fe3Co4Ge", "space_group": "P4/mmm", "property": "surface energy and work function", "of": {"face": "(1 0 1)", "terminations": ["half a plane of Co, with FeGe at 0.81 Å beneath it as cut", "half a plane of Co, with 2 Fe at 0.81 Å beneath it as cut"]}, "method": {"name": "r²SCAN on a slab", "program": "dft", "known_error": "In our r²SCAN tests on four faces of Fe and Ni, work functions were 0.25 to 1.0 eV too low, and Fe's mean surface energy matched measurement; other magnets' are untested."}, "notes": ["The slab was started in the crystal's magnetic order, and no other was tried at the face.", "The surface stress is rough: in our test on one face of a metal, it went from 0.8 to 1.9 N/m with the mesh and the thickness.", "The moments are sizes, for each element's outermost atoms, however deep those lie. Each is within a sphere whose radius is about 0.4 of its atom's shortest bond, so a change in that bond at the face changes the value by that alone.", "The cut leaves half of one plane on each side, and a face that ends in a whole plane can have very different values.", "The cut breaks 28.5 Fe–Co (2.45 to 2.48 Å), 21.4 Co–Co (2.85 to 2.89 Å), 14.2 Co–Ge (2.48 Å), 10.7 Fe–Fe (2.85 Å) and 10.7 Fe–Ge (2.85 Å) bonds per nm², for the two new faces together.", "The slab's two sides differ, so its energy and stress are their means, and any pair of numbers is in the order of the terminations.", "The slab is bare and stoichiometric. A learned potential (PET-OMat) chose its cut and starting positions, from which r²SCAN relaxed it, with its middle held. A reconstruction may have been missed, and no other thickness was tried.", "The remaining notes are on the crystal's structure and ground state.", "r²SCAN puts the magnetic metals Cr, Fe and Co too low in energy beside many of their compounds, so one that has been made can seem unstable, most of all where that element is among its competing phases.", "r²SCAN can give a metal moments that are too large, or that the real one lacks, and can choose the wrong order."], "structure": {"cell": {"a": 4.029, "c": 5.691}, "sites": [["Fe", "1a", 0, 0, 0], ["Fe", "1b", 0, 0, 0.5], ["Fe", "1c", 0.5, 0.5, 0], ["Co", "4i", 0, 0.5, 0.2458], ["Ge", "1d", 0.5, 0.5, 0.5]], "relaxed_in": "r²SCAN", "starting_structure": "a calculated one from the Alexandria database", "slab": {"atoms": 32, "thickness_A": 13.2, "surface_cell": {"a": 4.03, "b": 6.97, "gamma": 90.0}}}, "values": {"mean_surface_energy_J_per_m2": 2.59, "work_function_eV": [4.07, 3.97], "mean_tensile_surface_stress_averaged_over_directions_N_per_m": 2.1, "outer_atoms_move_out_from_slab_middle_A": [{"Co": -0.21}, {"Co": -0.22}], "moment_within_spheres_of_topmost_atoms_μB": [{"Co": 2.04, "Fe": 3.19}, {"Co": 2.04, "Fe": 3.12}], "their_moment_within_spheres_in_the_crystal_μB": [{"Co": 1.78, "Fe": 3.15}, {"Co": 1.78, "Fe": 3.1}]}, "ground_state": {"method": "r²SCAN", "program": "dft", "energy_above_hull_meV_per_atom": 6, "magnetic_order": "ferromagnetic"}, "notes_on_the_results": {"notes": ["Another cut of this face gives 2.64 J/m², as the mean of its two sides.", "Another cut of this face gives 2.72 J/m²."]}, "run_times": {"this_property": ["The learned potential PET-OMat, first guess at the structure, which DFT may not use (8 atoms): 8 s on 4 vCPUs (AMD EPYC).", "The learned potential PET-OMat, screening and relaxations of candidate slabs, 4 runs (at most 96 atoms): from 26 s (1 face) to 1.7 min (13 faces) on 16 vCPUs, summing to 3.5 min.", "r²SCAN relaxation in a fixed cell, 2 runs (spin-polarised, cell with vacuum, 5 steps): 77 s (16 atoms, 81 k-points) and 2.4 min (24 atoms, 63 k-points) on 4 vCPUs.", "r²SCAN single point, 4 runs (spin-polarised): from 98 s (16 atoms, 196 k-points, cell with vacuum) to 3.8 min (24 atoms, 140 k-points, cell with vacuum) on 4 vCPUs, summing to 10 min.", "r²SCAN relaxation in a fixed cell, 4 runs (spin-polarised, cell with vacuum): from 39 s (32 atoms, 49 k-points, 4 steps) to 11 min (64 atoms, 30 k-points, 6 steps) on 16 vCPUs, summing to 29 min.", "r²SCAN single point, 7 runs (spin-polarised): from 53 s (8 atoms, 2,240 k-points) to 8.4 min (64 atoms, 56 k-points, cell with vacuum) on 16 vCPUs, summing to 18 min.", "Together these used 14 vCPU-hours.", "These runs were for 6 cuts of its faces together."]}}